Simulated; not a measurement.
{"formula": "Li6LaPd2", "space_group": "P4/mmm", "property": "optical response and colour of a metal", "method": {"name": "r²SCAN", "program": "dft", "known_error": "In our tests on 21 metals, its reflectance near 633 nm missed the measured one by 4 percentage points in the median, but by 19 to 28 in copper, TiN and AuAl₂, and in an earlier test by 38 in VN."}, "notes": ["The spectrum is that of independent particles, without local fields or spin–orbit coupling. The free electrons' damping isn't calculated, but taken as 0.1 eV. The transitions between bands are smeared by 0.1 eV, and their lifetimes, which would smooth peaks and dips, are left out.", "A reflectance is a flat surface's at normal incidence, and the colour is that of its mirror reflection in daylight. They and ε are means over polarisations. The film is free-standing and has that mean ε, and the sunlight is AM1.5G. The sphere is far smaller than the wavelength, and a value for a range is a mean over photon energy.", "r²SCAN misplaces the f levels of La, so the transitions from or to them are unreliable.", "The lowest plasmon is taken as the first energy at which ε₁ rises through zero with an ε₂ under 2, or under 5 if that zero is sharp. The strongest peak of energy loss can lie far higher."], "values": {"unscreened_plasma_energy_of_free_electrons_eV": 4.14, "least_unscreened_plasma_energy_over_polarisations_eV": 3.88, "polarisation_of_plasmon_and_onset": "along c", "lowest_plasmon_eV": 7.55, "interband_onset_eV": null, "reflectance_percent": {"450 nm": 51, "550 nm": 56, "633 nm": 66, "650 nm": 68}, "permittivity_at_633_nm": {"ε1": -7.3, "ε2": 6.0}, "interband_ε2": {"0.5 eV": 78, "0.75 eV": 43, "1 eV": 30, "1.25 eV": 14, "1.5 eV": 8.5, "2 eV": 5.7, "3 eV": 4.9, "5 eV": 3.9}, "plasmonic_quality_−ε1/ε2_at_633_nm": 1.2, "colour_CIELAB": {"L*": 81, "a*": 3, "b*": 6, "C*": 7}, "sunlight_absorbed_by_an_opaque_piece_percent": 31, "daylight_through_a_10_nm_film_percent": 51, "width_of_hyperbolic_range_eV": 0.0, "absorption_of_a_small_sphere_in_water_um2_per_um3": {"400 to 700 nm": 43, "700 to 1350 nm": 5.2}, "mean_interband_ε2_from_800_to_2500_nm": 31}, "structure": {"cell": {"a": 4.028, "c": 10.909}, "sites": [["Li", "1a", 0, 0, 0], ["Li", "1c", 0.5, 0.5, 0], ["Li", "4i", 0, 0.5, 0.2196], ["La", "1b", 0, 0, 0.5], ["Pd", "2h", 0.5, 0.5, 0.3762]], "relaxed_in": "r²SCAN", "starting_structure": "a calculated one from the Alexandria database"}, "ground_state": {"method": "r²SCAN", "program": "dft", "energy_above_hull_meV_per_atom": 6, "magnetic_order": "none"}, "notes_on_the_results": {"notes": ["The free electrons' plasma energy is 4.14 eV (3.9 across c and 4.6 along c). The plasmon is given for light polarised along c, where the crystal conducts best. That polarisation's ε₁ first rises through zero at 4.18 eV, but with an ε₂ of 3.9 that is too damped to count as a plasmon. With such a loss a zero counts only if its width is under a fifth of its energy, and this one's width is 1.69 eV. The lowest zero that is sharp, or has little loss, is the plasmon at 7.55 eV. By axis, the lowest plasmons are: none under 8 eV across c and 7.55 eV (a zero at 4.18 eV is too damped) along c.", "For light polarised along c, the ε₂ of the transitions between bands is already over 1 at 0.3 eV, the lowest energy that is looked at, so no onset is given. A clear window, in which it stays under 1 just above the plasmon, is looked for only where the plasmon lies under 5 eV.", "At 633 nm, by axis, ε is −5.8 + 6.6i across c and −10 + 4.8i along c. Depending on the polarisation, it reflects 60% across c and 79% along c, a contrast of 19 points.", "The absorption of a small sphere of it in water has no strong, clear peak between 0.5 and 5 eV, but rises to 122 μm² per μm³ by 5 eV. The sphere's plasmon needs ε₁ near −3.5 and a small ε₂.", "From 7.55 eV to 7.78 eV, ε₁ is negative for one polarisation and positive for another, and that is the widest of several such stretches. But to count as hyperbolic it has to be larger in size than ε₂ in both, and no such range is 0.05 eV wide. Within that stretch it comes nearest at 7.68 eV, where ε is −0.41 + 0.85i across c and 0.11 + 1.2i along c."]}, "run_times": {"this_property": ["r²SCAN single point with independent-particle optics (9 atoms, 324 k-points, 162-point k-mesh for the optics, 108 bands, k·p interpolation between the k-points): 52 s on 4 vCPUs (Intel Xeon)."]}}